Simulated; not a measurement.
{"material": "amorphous Zr₅₈Hf₂₇La₁₅ oxynitride with 28% N", "nominal_atomic_percent": {"Hf": 10.04, "La": 5.58, "N": 17.59, "O": 45.22, "Zr": 21.57}, "how_its_cells_were_made": "The learned potential PET-MAD-S 1.6 cooled 6 melts of about 100 atoms (starting temperature 4200 to 4500 K) at 91 to 290 K/ps, with its pressure corrected to DFT's, to 45% of their starting temperature, and then to 300 K in a few ps. VASP, in r²SCAN+rVV10 without spin, then relaxed each glass's atoms and volume at 0 K. Springs kept the hot anions from pairing. So fast a quench leaves more disorder than a real glass has, and the composition may really crystallise or unmix.", "cell": "Number 3 of 6. One cell's values scatter about the glass's.", "atoms_in_the_cell": {"Hf": 10, "La": 6, "N": 18, "O": 46, "Zr": 22}, "structure": {"method": "A learned potential's quench, last relaxed in r²SCAN+rVV10 by our DFT code.", "cubic_cell_side_angstrom": 11.17, "positions_angstrom": {"Hf": [[8.88, 2.91, 8.47], [6.91, 8.69, 7.65], [0.79, 2.45, 9.22], [4.92, 6.7, 2.43], [2.6, 7.01, 4.95], [2.43, 6.56, 0.2], [3.48, 7.54, 8.01], [1.45, 4.08, 3.57], [7.02, 2.18, 4.99], [7.6, 4.85, 2.23]], "La": [[10.89, 1.59, 6.0], [6.08, 5.74, 10.08], [9.25, 10.72, 9.81], [3.67, 0.16, 7.32], [5.23, 9.66, 10.54], [1.62, 1.41, 1.46]], "N": [[1.58, 8.45, 6.2], [0.15, 3.32, 2.14], [3.62, 8.01, 3.48], [9.25, 8.91, 3.11], [3.22, 6.17, 9.57], [6.65, 6.57, 1.22], [7.53, 4.41, 8.67], [1.4, 8.43, 0.33], [9.95, 6.78, 5.68], [11.02, 9.2, 8.96], [9.38, 6.09, 2.15], [0.87, 8.76, 3.14], [10.8, 6.55, 8.1], [0.97, 5.95, 4.24], [8.66, 3.5, 1.07], [4.61, 10.43, 2.88], [8.79, 1.08, 4.61], [2.92, 2.65, 3.41]], "O": [[8.08, 3.42, 3.69], [3.07, 10.67, 0.34], [4.84, 5.03, 7.56], [5.6, 3.07, 9.84], [6.86, 9.49, 1.18], [7.3, 9.69, 9.3], [4.92, 0.31, 9.19], [5.79, 4.94, 3.33], [2.07, 0.85, 9.39], [5.7, 9.75, 6.62], [9.76, 4.15, 7.05], [6.88, 10.26, 4.17], [6.46, 3.99, 5.8], [2.36, 3.42, 10.05], [8.13, 1.61, 9.82], [8.15, 0.98, 1.54], [3.74, 5.35, 4.65], [4.04, 7.81, 0.83], [9.56, 8.75, 0.3], [5.73, 0.84, 0.47], [7.07, 6.78, 6.8], [0.12, 11.06, 0.09], [5.69, 1.87, 3.26], [0.48, 5.93, 11.08], [4.36, 7.48, 6.14], [10.72, 0.44, 2.68], [3.67, 2.42, 0.89], [8.67, 9.27, 6.7], [1.85, 0.81, 5.63], [3.05, 9.29, 8.81], [6.09, 3.92, 1.02], [10.76, 10.29, 5.61], [6.13, 7.34, 4.08], [10.44, 1.37, 8.28], [7.58, 2.08, 7.09], [0.4, 3.54, 5.07], [1.16, 3.53, 7.64], [2.18, 11.04, 3.04], [8.52, 6.93, 9.47], [10.44, 3.44, 10.07], [2.24, 5.89, 6.94], [3.89, 2.58, 8.05], [3.4, 5.33, 1.72], [3.53, 10.25, 5.25], [5.12, 1.49, 5.77], [5.37, 7.78, 8.83]], "Zr": [[4.02, 1.81, 10.16], [7.1, 2.32, 0.17], [2.94, 4.47, 8.3], [1.45, 10.04, 4.82], [0.24, 5.31, 6.34], [1.55, 9.97, 10.14], [10.48, 7.11, 3.71], [2.87, 9.28, 2.03], [8.81, 10.16, 4.78], [5.58, 5.78, 5.46], [6.38, 11.12, 2.27], [10.81, 8.46, 6.98], [4.47, 3.53, 2.35], [5.16, 9.15, 4.64], [3.84, 0.92, 4.13], [10.81, 9.75, 1.82], [5.87, 3.21, 7.68], [9.38, 2.06, 2.69], [8.16, 7.96, 1.54], [8.72, 5.92, 7.64], [10.4, 4.51, 0.79], [10.56, 7.41, 9.95]]}}, "density": {"method": "The volume that VASP's r²SCAN+rVV10 gave after the learned potential's quench.", "known_error": "It was 4% from the measured density (root mean square) in 45 oxide glasses and dense films.", "g_per_cm3": 6.69}, "thermal_conductivity": {"method": "Calculated by the harmonic theory of Allen and Feldman, in r²SCAN+rVV10 without spin, by our plane-wave PAW DFT code. That relaxed the cell's atoms again at its volume, to 0.003 eV/Å, and found its force constants by perturbation theory, at 500 eV and Γ. They were interpolated to 4×4×4 wavevectors, with the long-ranged forces of the Born charges. A mode's diffusivity sums its couplings to the others by the heat flux, and we gave that sum's delta function a Gaussian's standard deviation of 1.1 meV, which is four spacings of the lower half of the modes. The modes have Bose–Einstein statistics, and the structure is frozen at every temperature. Anharmonicity, the long free paths of sound waves, any electrons' heat and a film's interfaces are left out.", "known_error": "It usually reads low, and it failed its check on films. For about 55 bulk oxide glasses at room temperature, it gave a median 0.8 of the measured value, and 0.65 to 1.1 for eight in ten. About a quarter of those were measured as diffusivities, which we multiplied by our own heat capacities. For 19 oxide and nitride films the median was 0.8 too, but that range was 0.5 to 1.6, and it predicted the changes between one laboratory's films no better than assuming none. In–Zn and In–Ga–Zn oxides read 0.45 to 0.75, and no oxide of Hf or Zr could be checked. Other temperatures are nearly unchecked, and the cold values can be much lower still, as Si₃N₄'s was at 100 K.", "at_300_k_w_per_m_k": 0.845, "along_x_y_and_z_at_300_k_w_per_m_k": [0.897, 0.821, 0.816], "by_temperature_w_per_m_k": {"100 K": 0.423, "150 K": 0.586, "200 K": 0.704, "250 K": 0.787, "300 K": 0.845, "400 K": 0.915, "500 K": 0.954, "600 K": 0.977}}, "dielectric_response": {"method": "Perturbation theory in r²SCAN+rVV10 by our DFT code, on a shifted 2×2×2 mesh, with the ions' part from the harmonic modes at Γ. One soft mode can dominate that part in a cell.", "known_error": "These weren't themselves checked against measurements. In 356 oxide cells both constants were a median 2% above those of a method in VASP, whose static constant erred by about 25% against measured oxides. That one was 1.6 to 1.8 times too high for five of nine films with much La or Zr, and only 0.4 to 0.6 of the four highest measured constants, those of Nb₂O₅, SrTa₂O₆, LaLuO₃ and a bismuth borate.", "electronic_dielectric_constant": 5.37, "static_dielectric_constant": 23.4, "mean_born_charges_e": {"Hf": 4.8, "La": 4.42, "N": -3.27, "O": -2.67, "Zr": 4.87}}, "notes_on_the_results": {"remarks": ["1 of the 6 melts showed Bragg peaks at first, and ended amorphous only when cooled again, faster."]}, "run_times": ["r²SCAN+rVV10 relaxation, perturbation theory with a field and Allen–Feldman sums in our DFT code (102 atoms): 1,206 s on 16 vCPUs (AMD EPYC)."]}